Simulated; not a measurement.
{"formula": "TlHgCrF6", "space_group": "P312", "property": "refractive index and optical absorption", "method": {"name": "r²SCAN+U by independent particles, moved to HSE06's gap, without excitons, local fields, phonons or spin–orbit coupling", "program": "dft", "known_error": "We have no test on magnets, and in our tests on 54 other crystals with direct gaps over 1.2 eV, it missed the refractive index measured below the gap by 3% on average."}, "notes": ["In a magnet one shift for all transitions is crude, and those within an ion's own shell, which colour many such crystals, are missing. If p, d or f levels of Tl and Hg form a band edge, spin–orbit coupling mixes them, which can brighten a weak or forbidden transition, though not one that parity forbids, and can shrink the spread between polarisations.", "The onsets share the error of HSE06's gap. In our tests on 44 magnetic insulators of 3d metals, HSE06 missed the measured gap, mostly an edge of absorption, by 0.7 eV on average, and was usually too wide.", "The remaining notes are on the crystal's structure and ground state.", "In our tests on five chlorides and bromides, the gap in r²SCAN with a U was up to 1.5 eV too narrow. We have tested no fluoride, whose gap may be several eV too narrow.", "r²SCAN+U can choose the wrong magnetic order, or give one to a crystal that really has none."], "caution": "Some of these results are doubtful; see the notes after them.", "structure": {"cell": {"a": 5.76, "c": 5.63}, "sites": [["Tl", "1a", 0, 0, 0], ["Hg", "1d", "1/3", "2/3", 0.5], ["Cr", "1f", "2/3", "1/3", 0.5], ["F", "6l", 0.3986, 0.0509, 0.3087]], "relaxed_in": "r²SCAN+U (U = 1 eV on Cr)", "starting_structure": "a calculated one from the Alexandria database"}, "values": {"refractive_index_at_long_wavelengths": 1.64, "electronic_permittivity": 2.68, "refractive_index_at_589_nm": 1.66, "refractive_index_at_589_nm_by_polarisation": {"across c": 1.68, "along c": 1.63}, "birefringence_at_long_wavelengths": 0.041, "birefringence_at_589_nm": 0.046, "abbe_number": 31, "onset_of_direct_absorption_at_1_per_μm_eV": 4.26, "onset_above_band_gap_eV": 0.29, "onset_of_direct_absorption_at_10_per_μm_eV": 4.43, "direct_absorption_at_589_nm_per_μm": 0, "efficiency_of_an_ideal_solar_cell_0.5_μm_thick_by_direct_absorption_percent": 0.0}, "ground_state": {"method": "r²SCAN+U", "program": "dft", "energy_above_hull_meV_per_atom": 35, "magnetic_order": "antiferromagnetic"}, "notes_on_the_results": {"notes": ["Every transition is moved up by 1.32 eV, which makes the least direct gap 4.06 eV, as in HSE06. The band gap in HSE06 is 3.97 eV, and without phonons nothing is absorbed between the two.", "The transition across r²SCAN+U's least direct gap is weak: its Kane energy 2|p|²/m is 0.01 eV, as a mean over polarisations (0.02 across c and 0.00 along c). The first transition at that point whose mean Kane energy is 1 eV or more lies 0.64 eV higher.", "Some polarisation reaches 1 per μm at 4.23 eV, and at 4.33 eV all of them do, a spread of 0.10 eV. By axis, it is first reached at 4.24 eV across c and 4.32 eV along c.", "Up to 11 eV, the mean ε₂, smoothed by 0.1 eV, has 5 peaks, of which the lowest in energy and the most prominent are 1.0 at 4.5 eV, 1.3 at 5.3 eV, 2.9 at 7.4 eV and 4.1 at 9.1 eV.", "The order of its spins splits polarisations that the given structure makes alike, so the spread of the onsets is unsure, and the birefringence may owe something to that order."]}, "run_times": {"this_property": ["HSE06 single point with band energies (18 atoms, 30 k-points, bands at 6 k-points, spin-polarised): 4.7 min on 16 vCPUs (Intel Xeon).", "r²SCAN+U single point with independent-particle optics (18 atoms, 192 k-points, 164 bands, k·p interpolation between the k-points, spin-polarised): 3.9 min on 16 vCPUs (Intel Xeon).", "r²SCAN+U single point with independent-particle optics (18 atoms, 192 k-points, 1 k-point for the optics, 42 empty bands, spin-polarised): 85 s on 16 vCPUs (Intel Xeon).", "Together these used 2.7 vCPU-hours."]}}